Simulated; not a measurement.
{"step": "Ru(EtCp)2* → Ru(EtCp)* + (EtCp)*", "covered_by": "NH*, 12 in the cell, or 7.5 a nm²", "abbreviations": {"EtCp": "ethylcyclopentadienyl, C7H9"}, "face": "Ru(0001)", "about": "Part of a network of reactions for the thermal atomic layer deposition of Ru on itself. The slab was cut from the crystal at rev-vdW-DF2's lattice (a = 2.711, c = 4.276 Å), and is 6.4 Å thick, with its lowest 50% of atoms held. In rev-vdW-DF2's tests of this slab with Cl, CO and an adatom, a finer k-mesh than the energies' moved an energy of adsorption by up to 0.01 eV (0.5%), a wider cell (where the site was the same) by 0.01 eV (0.6%), and more held layers by 0.07 eV (3.3%), where the percentages are of those energies' mean size.", "method": "Plane-wave PAW DFT in our DFT code. rev-vdW-DF2 made the structures and vibrations, from starts that learned potentials proposed, and r²SCAN+rVV10, optB88-vdW and RPBE are single points on those structures. optB88-vdW is close kin to rev-vdW-DF2, so their agreement shows little. RPBE has no dispersion, so it binds large fragments too weakly, to the slab and to each other. A star marks what is adsorbed. Energies are electronic, with no zero-point energy unless they say so. PET-MAD ran with D3 dispersion. The slab is Ru100, with its lowest 50 atoms held, in a cell of 1.59 nm² by 27.5 Å, with a dipole correction. Its k-mesh is 2×2 shifted for structures and 3×3 shifted for energies, which are extrapolated from a Gaussian smearing of 0.2 eV. Each energy had a search for lower electronic states. rev-vdW-DF2's also tested for a magnet, and the other methods have spin only where it found one. In a bond or a structure the slab's atoms are marked (s) and the layer's (l), and z is from the slab's highest atom under the layer alone. Atoms count as bonded within 1.22 times the sum of their covalent radii plus 0.1 Å, and hollows of different stacking aren't told apart. Wavenumbers are with the slab held still, so by the reduced mass the stretch of a bond to one of its atoms is too low, by up to about half where that atom is much the lighter. The layer is held still too, so the stretch of a heavy atom's bond to one of its light atoms can be several times too low. The layer's copies are spectators, and whatever the equation names is added to them. Every structure has that same count, which stay whole on the slab but are arranged anew, and its energy is taken against the layer alone, as its own search arranged it, which needn't be the lowest way. What is added can squeeze the spectators into the rest of a small cell, which can cost more than on a wide face at this coverage. Only a metal atom that is added, bare or in a complex, may bond to spectators, and not if one of its ligands is their like. Any other bond to one counts as another species, and so as another step. Whether such a layer would form, or last at a process's temperature, isn't tested here. Each reactant and product is at its lowest found, in a cell of its own with the whole layer. But Ru(EtCp)2* was sought by landing the free molecule, so a lower form may lie behind a barrier. A path may pass through such a form, and the values still count from the given one.", "the_layer_alone_in_rev-vdW-DF2": {"copies_by_their_bonds": {"N to 3 Ru": 12}}, "search": "The learned potential PET-MAD began 64 scans, tried tops in 64 further arrangements of the spectators, and refined the lowest. DFT tried 3 of its lowest paths, and a lower one may exist. Moves between sites, of the spectators too, are taken to be faster than the step.", "known_errors": ["Against 15 barriers of small molecules on Ru, Rh, Ir and NiAl, derived from measurements (three are those of functionals that match molecular beams, one of them RPBE), the mean absolute error was 0.41 eV (46% of the mean size) in rev-vdW-DF2, 0.50 (55%) in r²SCAN+rVV10, 0.35 (39%) in optB88-vdW and 0.16 (18%) in RPBE. On average rev-vdW-DF2 put the 7 from the gas 0.56 eV (77%) too low, the 5 splittings on the surface 0.29 eV (31%) too low and the 3 recombinations 0.28 eV (22%) too high. In rev-vdW-DF2, 29 differences between them of over 0.2 eV (0.87 on average) were 58% off, and 86% had the right sign. So rev-vdW-DF2 missed our pass mark (0.2 eV and 25%, with differences under 50% off and 85% right in sign). RPBE met it. Trends between faces are barely tested. No measured case had a halogen, a precursor or a large ligand, or was on Mo or a silicide.", "In all 26 whole reactions that were checked against tabulated enthalpies (of metal halides, carbonyls and RuO₄), all four methods put the way from the gaseous precursor to the film too far uphill, by a mean 1.6 to 1.9 eV a molecule (47% to 57% of the mean size). Their spread doesn't show this error, and how it's shared among the steps is unknown.", "That check is of clean faces. Among spectators only two values were checked, water's binding among O on Ru and CO's barrier to burning among O on Rh (with 0.44 of a layer, against the measured 0.5), and the mean absolute error was 0.18 eV (20% of the mean size) in rev-vdW-DF2, 0.33 (37%) in r²SCAN+rVV10, 0.18 (21%) in optB88-vdW and 0.27 (30%) in RPBE. These are too few for a pass.", "A lower arrangement may exist. A fragment that is no step's reactant has seldom had such a start.", "Of 161 random states and tops on covered faces, a search twice as long from another seed found one lower by over 0.1 eV for 29 (18%), by 1.12 eV at most, and only a higher one for 25. It found one for 1 of the 2 that had none.", "In 14 random cases with no spin in the narrower cells, VASP's r²SCAN+rVV10 gave the saddles' heights over their two ends within 0.008 eV of this program's on average (1.0% of their mean size), and 0.04 eV at worst."], "outcome": "On the lowest proposed path DFT couldn't converge this step's saddle, so the barrier is only an estimate, which may be too high or too low. The top is no stationary point: DFT relaxed it with its reacting coordinates held where PET-MAD's path was highest, and with springs on any other bond within the adsorbate that was about to part. Its distances from the slab were held too, as a first relaxation slid away from that point or was otherwise unsound. ", "top_above_the_reactants_eV": {"clean": {"rev-vdW-DF2": 1.25, "r²SCAN+rVV10": 1.25, "optB88-vdW": 1.31, "RPBE": 1.61}}, "top_above_the_free_molecule_eV": {"clean": {"rev-vdW-DF2": -0.2, "r²SCAN+rVV10": -0.58, "optB88-vdW": -0.15, "RPBE": 2.18}}, "in_rev-vdW-DF2": {"apart": {"Ru(EtCp)2*": "it lies clear of the slab"}, "at_the_top": {"bonds_to_the_slab_Å": {"C28–Ru(s)": [2.2], "C30–Ru(s)": [2.35], "C32–Ru(s)": [2.23]}, "own_bonds_Å": {"C2–C6": 1.53, "Ru1–C9": 2.17, "C6–C9": 1.5, "Ru1–C10": 2.18, "C9–C10": 1.44, "Ru1–C12": 2.21, "C10–C12": 1.44, "Ru1–C14": 2.2, "C12–C14": 1.43, "Ru1–C16": 2.18, "C9–C16": 1.44, "C14–C16": 1.44, "C18–C22": 1.52, "C22–C25": 1.49, "C25–C26": 1.41, "Ru1–C28": 2.12, "C26–C28": 1.47, "Ru1–H29": 1.99, "C28–H29": 1.14, "Ru1–C30": 2.33, "C28–C30": 1.49, "C25–C32": 1.45, "C30–C32": 1.47}, "bader_charge_e": -0.37, "bader_charges_e": {"Ru1": 0.47, "C2": 0.03, "C6": 0.07, "C9": -0.08, "C10": -0.11, "C12": -0.09, "C14": -0.1, "C16": -0.11, "C18": 0.03, "C22": 0.05, "C25": -0.04, "C26": -0.1, "C28": -0.28, "C30": -0.27, "C32": -0.12}, "work_function_eV": {"the_layer_alone": 3.21, "with_it": 3.01}, "wavenumbers_cm-1": "138i 19 41 53 66 73 84 91 97 102 114 153 158 162 218 232 240 270 281 324 339 350 382 389 432 441 515 527 549 566 605 616 624 679 726 752 761 764 766 777 790 801 840 868 875 886 935 963 971 999 1003 1026 1038 1041 1041 1051 1059 1138 1160 1188 1209 1220 1226 1248 1251 1277 1296 1336 1341 1347 1358 1367 1374 1381 1417 1432 1435 1442 1447 1450 1452 2536 2661 2737 2891 2902 2933 2934 2938 2996 2997 3010 3019 3068 3100 3125 3131 3131 3146", "to_the_nearest_spectators_Å": ["H20–H(l) 2.05", "H7–H(l) 2.16", "H7–H(l) 2.25"]}}, "notes": ["Ru(EtCp)2* is bound differently on the clean face (C to 1 Ru (×3); H to 1 Ru), so the two faces' values are of unlike states.", "On the clean face, the saddle's mode hardly changes the reacting Ru–C distance, so it's mainly another motion, such as a turn, a slide or an approach to the slab.", "In RPBE the reactant lies above the free molecule at this structure, so barriers and rates from that state mean little there."], "run_times": ["a search for a fragment's layers with the learned potential PET-MAD (162 atoms): 2,599 s on 16 vCPUs (AMD EPYC).", "anneals by molecular dynamics, and relaxations with a learned potential, and not DFT (124 atoms): 93 s on one shared H100.", "relaxations with a learned potential, and not DFT (124 atoms): 1 s on one shared H100.", "rev-vdW-DF2 relaxation of a slab in our DFT code, 4 runs (124 atoms): 105 to 121 s each on 16 vCPUs (AMD EPYC).", "rev-vdW-DF2 single point on a slab in our DFT code, with a search for lower electronic states, 3 runs (124 atoms): 66 to 900 s each on 16 vCPUs (AMD EPYC).", "a search for a fragment's poses with the learned potential PET-MAD (133 atoms): 593 s on 16 vCPUs (AMD EPYC).", "a search for a step's saddles with the learned potential PET-MAD, 2 runs (133 to 157 atoms): 5,500 to 9,669 s each on 16 vCPUs (AMD EPYC).", "a search for a fragment's poses among spectators with the learned potential PET-MAD (157 atoms): 578 s on 16 vCPUs (AMD EPYC).", "rev-vdW-DF2 search for a saddle and its ends in our DFT code, with the learned potential PET-MAD choosing the steps (157 atoms): 17,706 s on 16 vCPUs (AMD EPYC).", "r²SCAN+rVV10 single point on a slab in our DFT code, with a search for lower electronic states, 2 runs (124 to 157 atoms): 358 to 522 s each on 16 vCPUs (AMD EPYC).", "optB88-vdW single point on a slab in our DFT code, with a search for lower electronic states, 2 runs (124 to 157 atoms): 111 to 163 s each on 16 vCPUs (AMD EPYC).", "RPBE single point on a slab in our DFT code, with a search for lower electronic states, 2 runs (124 to 157 atoms): 78 to 213 s each on 16 vCPUs (AMD EPYC, Intel Xeon).", "rev-vdW-DF2 relaxation of a held top in our DFT code, with the learned potential PET-MAD choosing the steps (157 atoms): 347 s on 16 vCPUs (Intel Xeon).", "a run of our DFT code that needed more memory (157 atoms): 705 s on 16 vCPUs (Intel Xeon).", "rev-vdW-DF2 single point on a slab in our DFT code, with a search for lower electronic states (157 atoms): 1,482 s on 32 vCPUs (Intel Xeon).", "rev-vdW-DF2 force constants of an adsorbate by finite differences in our DFT code, 6 runs (157 atoms): 1,298 to 3,829 s each on 16 vCPUs (AMD EPYC, Intel Xeon)."]}